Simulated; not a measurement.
{"formula": "La3Sc2Ga4", "space_group": "C2/m", "property": "optical response and colour of a metal", "method": {"name": "r²SCAN", "program": "dft", "known_error": "In our tests on 21 metals, its reflectance near 633 nm missed the measured one by 4 percentage points in the median, but by 19 to 28 in copper, TiN and AuAl₂, and in an earlier test by 38 in VN."}, "notes": ["The spectrum is that of independent particles, without local fields or spin–orbit coupling. The free electrons' damping isn't calculated, but taken as 0.1 eV. The transitions between bands are smeared by 0.1 eV, and their lifetimes, which would smooth peaks and dips, are left out.", "A reflectance is a flat surface's at normal incidence, and the colour is that of its mirror reflection in daylight. They and ε are means over polarisations. The film is free-standing and has that mean ε, and the sunlight is AM1.5G. The sphere is far smaller than the wavelength, and a value for a range is a mean over photon energy.", "r²SCAN misplaces the f levels of La, so the transitions from or to them are unreliable.", "The lowest plasmon is taken as the first energy at which ε₁ rises through zero with an ε₂ under 2, or under 5 if that zero is sharp. The strongest peak of energy loss can lie far higher. Over 8 eV ε₁ often grazes zero, so the plasmon can be many eV wide, and another zero could have counted. Its energy hasn't been tested against measurement."], "structure": {"cell": {"a": 12.052, "b": 4.493, "c": 9.113, "beta": 108.04}, "sites": [["La", "2a", 0, 0, 0], ["La", "4i", 0.3864, 0, 0.303], ["Sc", "4i", 0.3103, 0, 0.6475], ["Ga", "4i", 0.0821, 0, 0.4152], ["Ga", "4i", 0.2715, 0, 0.9356]], "relaxed_in": "r²SCAN", "starting_structure": "a calculated one from the Alexandria database"}, "values": {"unscreened_plasma_energy_of_free_electrons_eV": 2.06, "least_unscreened_plasma_energy_over_polarisations_eV": 1.7, "polarisation_of_plasmon_and_onset": "in the direction in which the crystal conducts best", "lowest_plasmon_eV": 12.67, "interband_onset_eV": null, "reflectance_percent": {"450 nm": 50, "550 nm": 53, "633 nm": 53, "650 nm": 53}, "permittivity_at_633_nm": {"ε1": -0.03, "ε2": 20}, "interband_ε2": {"0.5 eV": 44, "0.75 eV": 39, "1 eV": 34, "1.25 eV": 27, "1.5 eV": 24, "2 eV": 19, "3 eV": 10, "5 eV": 7.6}, "plasmonic_quality_−ε1/ε2_at_633_nm": 0.0, "colour_CIELAB": {"L*": 78, "a*": -1, "b*": 3, "C*": 3}, "sunlight_absorbed_by_an_opaque_piece_percent": 45, "daylight_through_a_10_nm_film_percent": 26, "width_of_hyperbolic_range_eV": 0.0, "absorption_of_a_small_sphere_in_water_um2_per_um3": {"400 to 700 nm": 19, "700 to 1350 nm": 5.2}, "mean_interband_ε2_from_800_to_2500_nm": 33}, "ground_state": {"method": "r²SCAN", "program": "dft", "energy_above_hull_meV_per_atom": 77, "magnetic_order": "none"}, "notes_on_the_results": {"notes": ["The free electrons' plasma energy is 2.06 eV (2.6 at 18° from a, 1.7 at 36° from c and 1.7 along b). The plasmon is given for light polarised in the direction in which the crystal conducts best. That polarisation's ε₁ first rises through zero at 0.42 eV, but with an ε₂ of 63 that is too damped to count as a plasmon. The lowest zero that is sharp, or has little loss, is the plasmon at 12.67 eV.", "For light polarised in the direction in which the crystal conducts best, the ε₂ of the transitions between bands is already over 1 at 0.3 eV, the lowest energy that is looked at, so no onset is given. A clear window, in which it stays under 1 just above the plasmon, is looked for only where the plasmon lies under 5 eV.", "At 633 nm, by axis, ε is −2.4 + 21i at 18° from a, 0.83 + 21i along b and 1.5 + 17i at 36° from c. Depending on the polarisation, the reflectance runs from 50 to 57%, a contrast of 6 points by the unrounded values.", "The absorption of a small sphere of it in water has no strong, clear peak between 0.5 and 5 eV, but rises to 63 μm² per μm³ by 5 eV. The sphere's plasmon needs ε₁ near −3.5 and a small ε₂.", "From 3.17 eV to 4.77 eV, ε₁ is negative for one polarisation and positive for another, and that is the widest of several such stretches. But to count as hyperbolic it has to be larger in size than ε₂ in both, and no such range is 0.05 eV wide. Within that stretch it comes nearest at 3.88 eV, where ε is −2.2 + 7.6i at 30° from a and 1.5 + 7.9i at 48° from c."]}, "run_times": {"this_property": ["r²SCAN single point with independent-particle optics (9 atoms, 240 k-points, 120-point k-mesh for the optics, 165 bands, k·p interpolation between the k-points): 2.8 min on 4 vCPUs (AMD EPYC)."]}}